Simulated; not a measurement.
{"formula": "ZrRu3C", "space_group": "Pm-3m", "property": "surface energy and work function", "of": {"face": "(1 1 1)", "terminations": ["C, with ZrRu3 at 1.18 Å beneath it as cut", "ZrRu3, with C at 1.18 Å beneath it as cut"]}, "method": {"name": "r²SCAN on a slab", "program": "dft", "known_error": "In our r²SCAN tests, work functions were 0.2 eV too low on average and up to 0.7 (37 faces of 16 crystals), and five elements' mean surface energies within 21% of measurement; compounds' are untested."}, "notes": ["The surface stress is rough: in our test on one face of a metal, it went from 0.8 to 1.9 N/m with the mesh and the thickness.", "The cut breaks 20.9 Ru–Ru (2.88 Å), 20.9 Zr–Ru (2.88 Å) and 10.4 Ru–C (2.04 Å) bonds per nm², for the two new faces together.", "The slab's two sides differ, so its energy and stress are their means, and any pair of numbers is in the order of the terminations.", "The slab is bare and stoichiometric. A learned potential (PET-OMat) chose its cut and starting positions, from which r²SCAN relaxed it, with its middle held. A reconstruction may have been missed, and no other thickness was tried."], "structure": {"cell": {"a": 4.072}, "sites": [["Zr", "1a", 0, 0, 0], ["Ru", "3c", 0, 0.5, 0.5], ["C", "1b", 0.5, 0.5, 0.5]], "relaxed_in": "r²SCAN", "starting_structure": "a calculated one from the Materials Project", "slab": {"atoms": 30, "thickness_A": 14.1, "surface_cell": {"a": 5.76, "b": 5.76, "gamma": 60.0}}}, "values": {"mean_surface_energy_J_per_m2": 2.71, "work_function_eV": [4.88, 4.9], "mean_tensile_surface_stress_averaged_over_directions_N_per_m": 1.8, "outer_atoms_move_out_from_slab_middle_A": [{"C": -0.14}, {"Ru": -0.13, "Zr": -0.05}]}, "ground_state": {"method": "r²SCAN", "program": "dft", "energy_above_hull_meV_per_atom": 30, "magnetic_order": "none"}, "notes_on_the_results": {"notes": ["Another cut of this face gives 2.67 J/m²."]}, "run_times": {"this_property": ["The learned potential PET-OMat, first guess at the structure, which DFT may not use (5 atoms): 6 s on 4 vCPUs (Intel Xeon).", "The learned potential PET-OMat, screening and relaxations of candidate slabs, 3 runs (at most 112 atoms): from 22 s (1 face) to 91 s (7 faces) on 16 vCPUs (Intel Xeon), summing to 2.4 min.", "r²SCAN relaxation in a fixed cell, 5 runs (cell with vacuum): from 18 s (20 atoms, 81 k-points, 5 steps) to 1.8 min (60 atoms, 28 k-points, 7 steps) on 16 vCPUs (AMD EPYC), summing to 4.2 min.", "r²SCAN single point, 7 runs: from 18 s (20 atoms, 196 k-points, cell with vacuum) to 98 s (60 atoms, 60 k-points, cell with vacuum) on 16 vCPUs (AMD EPYC), summing to 5.2 min.", "r²SCAN single point, 3 runs (5 atoms): from 19 s (3,136 k-points) to 34 s (2,800 k-points) on 4 vCPUs (AMD EPYC), summing to 87 s.", "Together these used 3.3 vCPU-hours.", "These runs were for 5 cuts of its faces together."]}}